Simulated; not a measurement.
{"formula": "CsTlZnCl4", "space_group": "P2_1/m", "property": "electric field gradients and quadrupole couplings", "method": {"name": "r²SCAN+rVV10", "program": "dft", "known_error": "In our tests on 74 crystals, 83 quadrupole couplings of various elements lay typically 10% from the measured ones, and within 25% four times in five, though small ones can be far off."}, "notes": ["The gradients are for atoms at rest. Vzz is the tensor's principal value of largest size. A coupling is the size of eQVzz/h, for the isotope's tabulated quadrupole moment Q (Stone, IAEA, INDC(NDS)-0833, 2021). A site's number counts its element's sites in the structure's order.", "Spin–orbit coupling is left out, which can move the gradients at and beside Tl. In our tests it moved some heavy elements' by next to nothing, and Bi's in Bi₂Se₃ by over half.", "We haven't compared a gradient at Tl with measurement, so the known error doesn't cover it.", "The remaining notes are on the crystal's structure and ground state.", "Without spin–orbit coupling, the gap in r²SCAN+rVV10 of a halide of Tl or Pb is typically about 10% too narrow.", "With spin–orbit coupling a gap in r²SCAN+rVV10 is usually too narrow, so it needn't be nearer the real one than the gap without."], "values": {"sites": {"Cs": {"Vzz_1e21_V_per_m2": 2.9, "asymmetry": 0.19, "isotope": "133Cs", "quadrupole_coupling_size_MHz": 0.241, "highest_NQR_line_MHz": 0.051}, "Tl": {"Vzz_1e21_V_per_m2": 7.77, "asymmetry": 0.57}, "Zn": {"Vzz_1e21_V_per_m2": 1.4, "asymmetry": 0.24, "isotope": "67Zn", "quadrupole_coupling_size_MHz": 4.12, "highest_NQR_line_MHz": 1.22}, "Cl1": {"Vzz_1e21_V_per_m2": 7.94, "asymmetry": 0.33, "Vzz_axis": "towards a neighbouring Zn", "isotope": "35Cl", "quadrupole_coupling_size_MHz": 15.7, "highest_NQR_line_MHz": 7.98}, "Cl2": {"Vzz_1e21_V_per_m2": 10.1, "asymmetry": 0.07, "Vzz_axis": "towards a neighbouring Zn", "isotope": "35Cl", "quadrupole_coupling_size_MHz": 19.9, "highest_NQR_line_MHz": 9.94}, "Cl3": {"Vzz_1e21_V_per_m2": 8.89, "asymmetry": 0.24, "Vzz_axis": "towards a neighbouring Zn", "isotope": "35Cl", "quadrupole_coupling_size_MHz": 17.6, "highest_NQR_line_MHz": 8.87}}}, "structure": {"cell": {"a": 6.401, "b": 7.076, "c": 9.503, "beta": 105.54}, "sites": [["Cs", "2e", 0.2535, 0.25, 0.3994], ["Tl", "2e", 0.6647, 0.25, 0.9785], ["Zn", "2e", 0.1148, 0.25, 0.7825], ["Cl", "2e", 0.1707, 0.25, 0.0304], ["Cl", "2e", 0.7617, 0.25, 0.6628], ["Cl", "4f", 0.2785, -0.0097, 0.7252]], "relaxed_in": "r²SCAN+rVV10", "starting_structure": "a calculated one from the Alexandria database"}, "ground_state": {"method": "r²SCAN+rVV10", "program": "dft", "energy_above_hull_meV_per_atom": 0, "magnetic_order": "none"}, "notes_on_the_results": {"notes": ["By Löwdin's projections, Cl1's p orbital along the axis of Vzz holds 1.79 electrons, and the two across it 1.87 each on average; Cl2's p orbital along the axis of Vzz holds 1.78 electrons, and the two across it 1.89 each on average; Cl3's p orbital along the axis of Vzz holds 1.80 electrons, and the two across it 1.87 each on average. These counts move charge from anions to cations, so they compare only between sites with like neighbours, and to about 0.03 electron. In our tests an imbalance of under 0.2 electron followed the gradient poorly."]}, "run_times": {"this_property": ["r²SCAN+rVV10 single point with electric field gradients (14 atoms, 90 k-points): 12 s on 16 vCPUs (Intel Xeon).", "r²SCAN+rVV10 single point (14 atoms, 90 k-points): 23 s on 16 vCPUs (Intel Xeon).", "Together these used 9.3 vCPU-minutes."]}}